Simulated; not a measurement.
{"formula": "Ga2SiS", "space_group": "I-42d", "property": "point defect", "of": {"defect": "interstitial Si"}, "method": {"name": "r²SCAN supercell at one k-point, searched from several starting structures in PBEsol, corrected for its size, and set against HSE06's band edges", "program": "VASP 6.6.1, with our DFT code for the band edges and the permittivity, and pydefect 0.10.1 for the correction"}, "notes": ["Charges from +4 to −2 were calculated, in a supercell of 48 atoms whose images lie 10.4 Å apart. There, at one mean-value k-point, away from Γ, VASP relaxed 39 defect structures with PBEsol, and then, with r²SCAN, the best at each charge that the defect held. A relaxation stops, often at its first step in the second functional, once it is predicted to gain under 4 meV more in the first or 8 meV in the second, and that gain is counted. One that runs out of steps may have up to 50 meV left. The size correction (after Kumagai and Oba) uses a static permittivity of 13.5 to 14.8 by axis.", "The remaining notes are on the crystal's structure and ground state.", "The gap in r²SCAN is typically 20 to 30% too narrow, by our tests."], "caution": "Some of these results are doubtful; see the notes after them.", "values": {"host_band_gap_eV": 2.12, "stable_charges": [2, 1, 0, -1, -2], "transition_levels": [{"charges": "+2/+1", "above_valence_band_eV": 0.59, "below_conduction_band_eV": 1.53}, {"charges": "+1/0", "above_valence_band_eV": 0.99, "below_conduction_band_eV": 1.12}, {"charges": "0/-1", "above_valence_band_eV": 1.39, "below_conduction_band_eV": 0.73}, {"charges": "-1/-2", "above_valence_band_eV": 1.43, "below_conduction_band_eV": 0.69}], "formation_energy_with_fermi_level_at_valence_band_top_eV": {"+4": 2.17, "+3": 1.92, "+2": 1.46, "+1": 2.05, "0": 3.05, "-1": 4.43, "-2": 5.86}, "formation_energy_with_fermi_level_in_mid_gap_eV": 3.05, "growth_for_these_energies": {"favours_the_defect": "most", "chemical_potentials_from_elements_at_0_K_eV": {"Si": 0.0}, "in_equilibrium_with": ["the phases into which the crystal would decompose, in its place", "elemental Si"]}, "unpaired_electrons": {"+2": 0, "+1": 1, "0": 0, "-1": 1, "-2": 0}, "capture_of_a_carrier": {"charge_before": 1, "captures": "electron", "zero_phonon_line_eV": 1.12, "relaxation_energy_eV": 0.13, "mean_phonon_energy_meV": 26, "huang_rhys_factor": 5.1, "classical_barrier_to_nonradiative_capture_eV": 1.85, "emission_peak_if_radiative_eV": 0.99, "emission_width_at_300_K_eV": 0.2}}, "structure": {"cell": {"a": 5.536, "c": 11.236}, "sites": [["Ga", "8d", 0.2392, 0.25, 0.125], ["Si", "4a", 0, 0, 0], ["S", "4b", 0, 0, 0.5]], "relaxed_in": "r²SCAN", "starting_structure": "a calculated one from the Alexandria database"}, "ground_state": {"method": "r²SCAN", "program": "our DFT code", "energy_above_hull_meV_per_atom": 51, "magnetic_order": "none"}, "notes_on_the_results": {"notes": ["Aligned by the mean electrostatic potential, HSE06's valence-band top lies 0.23 eV below r²SCAN's, and its conduction-band bottom 0.19 eV above r²SCAN's, whose gap is 1.70 eV with the supercell's settings. Unless it is said below, a deep level stays put while those edges move, so its depth changes by that edge's shift.", "At a charge of +2, it has 1 S at 2.21 Å, 1 Ga at 2.41 Å and 2 Si at 2.53 to 2.56 Å, and one S atom has moved 0.9 Å away from it. At a charge of +1, with one unpaired electron and 41% of the atoms' spin on one Si and two Ga, it has 1 S at 2.21 Å, 1 Ga at 2.39 Å and 2 Si at 2.51 to 2.57 Å, and one S atom has moved 0.9 Å off its site. At a charge of 0, it has 1 S at 2.20 Å, 1 Ga at 2.38 Å and 2 Si at 2.45 to 2.57 Å, and one S atom has moved 0.9 Å off its site. At a charge of −1, with one unpaired electron and 55% of the atoms' spin on two Ga and one S, it has 1 S at 2.17 Å and 3 Ga at 2.33 to 2.39 Å, and one S atom has moved 1.9 Å away from it. At a charge of −2, it has 1 S at 2.11 Å and 3 Ga at 2.33 to 2.36 Å, and one S atom has moved 1.8 Å away from it.", "At a charge of +4 it or the atoms near it can rearrange, but the best such structure that was found misses being stable by 0.71 eV where it comes nearest: it has 2 S at 2.21 to 2.27 Å and 2 Si at 2.37 Å.", "These energies put the crystal 51 meV per atom above its competing phases of other formulas, so it is taken as level with them, which narrows the chemical potentials' range or fixes them.", "At a charge of +1 the defect can capture an electron from the conduction-band bottom, which frees 1.12 eV. The atoms then move, by 1.8 amu^½ Å in mass-weighted distance, and give 0.13 eV to phonons, so the emission peaks at 0.99 eV. Of that relaxation, 0.05 eV is the correction for the cell's size, mostly for the ions' polarisation beyond it. The motion and its forces are only those within the cell. By the forces that set off that motion, the phonons' mean energy is 26 meV, and so the Huang–Rhys factor is 5.1. That makes the band 0.14 eV wide at half its height in the cold, and 0.20 eV at 300 K. The two states' parabolas cross 1.8 eV up, which is the classical barrier to capture without light. Any error in HSE06's gap passes into these energies. Stiff modes rule the phonons' mean energy, so the Huang–Rhys factor is a lower bound. In our tests in GaN, this method's emission peaks were 0.15 to 0.9 eV too low.", "No growth is in equilibrium with so unstable a crystal. Its own atoms' chemical potentials are on average 0.05 eV higher than those that are used, and one element's may be many times that, which would shift the formation energies, but not the levels.", "At a charge of +3, where it isn't stable, the last carriers may be the band's own, which only so small a cell holds near the defect. The size correction reaches 2.5 eV, so the energy at a charge of +4 and +3 is less sure. The charge −1 is stable by only 0.02 eV, which is within this method's error, so it may not be stable at all. Each charge's spin was chosen at a k-point that splits degenerate levels, and in PBEsol unless another came close there, so a higher one may be the true one. Only its likeliest places were calculated, so a lower one may have been missed. Only the nearest neighbours are listed, so longer bonds may be left out."], "on_the_method": {"known_error": "This sort of defect wasn't checked systematically, but donors' levels deeper than 0.1 eV were 0.4 eV from measured ones on average, and anion vacancies' 0.6 eV; formation energies were 0.5 eV off for Schottky and Frenkel pairs, nearly all in halides, and a like calculation of neutral oxygen vacancies was 0.8 eV off."}}, "run_times": {"this_property": ["Our DFT code, r²SCAN single point (8 atoms, 75 k-points): 6 s on 4 vCPUs (AMD EPYC).", "Our DFT code, HSE06 single point with band energies (8 atoms, 75 k-points, bands at 2 k-points): 42 s on 16 vCPUs (AMD EPYC).", "Our DFT code, r²SCAN single point with band energies (8 atoms, 147 k-points, bands at 4 k-points): 6 s on 4 vCPUs (Intel Xeon 6975P-C).", "Our DFT code, r²SCAN DFPT Γ-point phonons, permittivity and Born charges with their ground state (8 atoms, 5×5×5 k-mesh, 9×9×9 k-mesh for the density and further k-points of its own for the field's response): 46 s on 16 vCPUs (AMD EPYC).", "pydefect, finite-size charge corrections, 37 runs: 2 to 3 s each on 4 vCPUs, summing to 78 s.", "Its runs, timed or not, include those on the perfect crystal, and any on an element, but not those behind its hull of competing phases."]}}